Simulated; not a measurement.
{"series": "Rh(111) | 3 atomic planes of Ta-terminated rock-salt TaN(111) | another conductor", "what_changes": "that conductor, and with it the match of the lattices", "about": "These values are gathered from the members' own records, and the series may have further members that aren't given here. A pair of members is compared in the methods that have both. The methods disagree on it if two put it in opposite orders, each by more than any stated margin, and it's otherwise too close to tell if one is within that margin. Signs are counted likewise. A percentage is null where the mean size is within the margin. Agreement between methods doesn't show that they're right.", "quantities": [{"quantity": "the specific resistance at 300 K, in fΩ m²", "methods_and_checks": ["Landauer transmission at zero bias between perfect leads, by plane-wave DFT, with every method on one structure. The value is 1/G − (1/G₁ + 1/G₂)/2, where G₁ and G₂ are the ballistic conductances of the two leads alone. This method missed its lab check. On sharp joins of 27 pairs of elemental metals, the main method differed from the resistances measured in cold, mostly sputtered multilayers by a factor of 1.8 on average, with 16 too high, and several off by over threefold. A magnet counted by a quarter of the sum of its two spins' resistances. Without the 4 pairs that mix most in those samples the mean factor was 1.6. Where two pairs' measurements differ by over 75%, it ordered them rightly 83% of the time. Through a layer of h-BN it was many orders of magnitude under the one measurement, whose transferred sheet may not have been in clean contact. We found no usable measurement for a conducting liner, a residue or a compound's join."], "members": [{"member": "Rh(111)", "note": "4:3:4 cells of Rh:TaN:Rh, with their closest rows of metal atoms 30° apart and strains of up to 0.1%. These values are for the TaN's ideal Ta face. The lowest form that we found with N moved out from beneath such a face (1 N at the upper face, where each plane has 3 sites) is 1.07 J/m² higher in r²SCAN (18% of that interface's work). So small a repeat can't show whether a smaller share would gain.", "r²SCAN": 1.01, "PBEsol": 0.998, "LAK": 1.04}, {"member": "Ru(0001)", "note": "4:3:4 cells of Ru:TaN:Rh, with their closest rows of metal atoms 30° apart and strains of up to 0.3%. These values are for the TaN's ideal Ta face. The lowest form that we found with N moved out from beneath such a face (1 N at the lower face, where each plane has 3 sites) is 0.78 J/m² higher in r²SCAN (13% of that interface's work). So small a repeat can't show whether a smaller share would gain.", "r²SCAN": 0.994, "PBEsol": 0.976, "LAK": 1.02}], "agreement": {"margin": 0.02, "all methods": {"on_each_member's_sign": {"agree": 2, "disagree": 0}, "on_each_pair's_order": {"agree": 0, "disagree": 0, "too_close_to_tell": 1}}, "PBEsol against r²SCAN": {"on_each_member's_sign": {"agree": 2, "disagree": 0}, "on_each_pair's_order": {"agree": 0, "disagree": 0, "too_close_to_tell": 1}, "mean_difference": -0.015, "mean_absolute_difference_as_percent_of_the_mean_size": 1.5, "mean_absolute_difference_in_changes_between_members_as_percent_of_their_mean_size": null}, "LAK against r²SCAN": {"on_each_member's_sign": {"agree": 2, "disagree": 0}, "on_each_pair's_order": {"agree": 0, "disagree": 0, "too_close_to_tell": 1}, "mean_difference": 0.028, "mean_absolute_difference_as_percent_of_the_mean_size": 2.8, "mean_absolute_difference_in_changes_between_members_as_percent_of_their_mean_size": null}}}, {"quantity": "the work of adhesion (the least, where several interfaces were parted), in J/m²", "methods_and_checks": ["Plane-wave DFT, at 0 K, with the other methods as single points. Works of adhesion missed our lab check, on 12 similar pairs, nearly all with Cu. Clean cells at 0 K differed from the measurements, most of which were made hot, by 99% of their size on average (10 too high)."], "members": [{"member": "Rh(111)", "note": "4:3:4 cells of Rh:TaN:Rh, with their closest rows of metal atoms 30° apart and strains of up to 0.1%. These values are for the TaN's ideal Ta face. The lowest form that we found with N moved out from beneath such a face (1 N at the upper face, where each plane has 3 sites) is 1.07 J/m² higher in r²SCAN (18% of that interface's work). So small a repeat can't show whether a smaller share would gain.", "r²SCAN": 6.0, "PBEsol": 6.14, "RPBE": 5.16}, {"member": "Ru(0001)", "note": "4:3:4 cells of Ru:TaN:Rh, with their closest rows of metal atoms 30° apart and strains of up to 0.3%. These values are for the TaN's ideal Ta face. The lowest form that we found with N moved out from beneath such a face (1 N at the lower face, where each plane has 3 sites) is 0.78 J/m² higher in r²SCAN (13% of that interface's work). So small a repeat can't show whether a smaller share would gain.", "r²SCAN": 5.98, "PBEsol": 6.1, "RPBE": 5.16}], "agreement": {"margin": 0.05, "all methods": {"on_each_member's_sign": {"agree": 2, "disagree": 0}, "on_each_pair's_order": {"agree": 0, "disagree": 0, "too_close_to_tell": 1}}, "PBEsol against r²SCAN": {"on_each_member's_sign": {"agree": 2, "disagree": 0}, "on_each_pair's_order": {"agree": 0, "disagree": 0, "too_close_to_tell": 1}, "mean_difference": 0.13, "mean_absolute_difference_as_percent_of_the_mean_size": 2.2, "mean_absolute_difference_in_changes_between_members_as_percent_of_their_mean_size": null}, "RPBE against r²SCAN": {"on_each_member's_sign": {"agree": 2, "disagree": 0}, "on_each_pair's_order": {"agree": 0, "disagree": 0, "too_close_to_tell": 1}, "mean_difference": -0.83, "mean_absolute_difference_as_percent_of_the_mean_size": 13.9, "mean_absolute_difference_in_changes_between_members_as_percent_of_their_mean_size": null}}}]}